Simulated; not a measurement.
{"molecule": "Ir(acac)(C4H6)", "what": "How (acetylacetonato)(butadiene)iridium ionises, takes up an electron and breaks into ions, in the gas", "formula": "C9H13IrO2", "ligands": {"acac": "acetylacetonato", "C4H6": "butadiene"}, "about": "Each species is calculated as one molecule in vacuum, in its lowest form found. Molecules are chosen to fill series, and some have never been made.", "series": ["The ions of M(acac)(C4H6), in the gas", "The ions of Ir(C4H6)X, in the gas", "The ions of Ir(acac)L (L neutral), in the gas", "Ions by the loss of acac from M(acac)(C4H6), in the gas", "Ions by the loss of X from Ir(C4H6)X, in the gas", "Ions by the loss of acac from Ir(acac)L (L neutral), in the gas", "Ions by the loss of C4H6 from M(acac)(C4H6), in the gas", "Ions by the loss of C4H6 from Ir(C4H6)X, in the gas", "Ions by the loss of L from Ir(acac)L (L neutral), in the gas"], "method": {"program": "PySCF 2.15.1, with density fitting. Our own code converges most of its orbitals, by direct minimisation, moves the atoms, and does some of its sums in a faster order.", "structures": "Relaxed in ωB97X-D3(BJ) and def2-TZVP (def2-SVP on C and H past 12 atoms), with core potentials beyond Kr, and with diffuse s and p functions for an anion. Differences of its forces gave the harmonic vibrations. Hirshfeld's charges and spins rest on spherical, spin-restricted Hartree–Fock atoms in their ground configurations, with fractional fillings.", "search": "A neutral's shapes, conformers and spins were searched with the learned potential OrbMol-v2, and then with DFT. Each ion was relaxed in its likely spins, first in def2-SVP, from the neutral's structure, from forms that the potential proposed and, with up to 8 atoms, from stretched and bent ones. It's the lowest form that any start reached, even if its bonds changed. Other isomers weren't searched for, and may lie lower.", "energies": "Differences of single points on those structures, with all electrons and scalar relativity (X2C), in x2c-TZVPPall with diffuse s, p and d functions (on H, x2c-TZVPall with a diffuse s). Each electronic state is the lowest found in ωB97X-D3(BJ), and the other methods start from it. Open shells are unrestricted, and so is a singlet where that was found to lower it. The main method is ωB97M-V, whose VV10 term is added after convergence, and B2GP-PLYP is a double hybrid. Each species has the spin that is lowest in ωB97M-V, unless all three other functionals put another lower. PBE0, and r²SCAN more so, tend to spread a hole or an extra electron too widely, which makes such ions too stable. An anion counts only if it holds its electron, in ωB97M-V and at its own structure, since the energy of one that doesn't depends on the basis.", "shared_terms": "Every method's value includes the same spin–orbit shift, from two-component X2C with Boettger's screening, in a split-valence basis, with 30% exact and 70% non-collinear Slater exchange, whose spin part is scaled where a transition metal's spin would otherwise change. In tests that scaling itself lowered a state by up to 0.14 eV (2% of an ionisation energy), and which states had it isn't recorded. The shift can also miss much of a degenerate level's lowering, which matters most in small radicals of heavy metals. Adiabatic values and thresholds are for 0 K, with the same unscaled zero-point energies. Vertical ones have none. An affinity is positive where the anion lies below the neutral.", "neutrals_whose_search_was_refined_in_PBE0-D3(BJ)_in_dft": ["Ir(acac)(C4H6)", "Ir(C4H6)", "acac", "Ir(acac)", "1,3-C4H6"]}, "checks_against_measurements": ["On 24 measured vertical ionisation energies of transition metals' compounds (d⁰ and d¹⁰ halides and oxides, metallocenes and two carbonyls), ωB97M-V is off by a mean of 0.22 eV (2.3%), which passes the limit of 5% that was set beforehand, as do its trends. It had no case like this one, so this counts as unchecked.", "On 23 measured adiabatic ionisation energies of transition metals' compounds (small oxides, carbonyls, Cp compounds and three monofluorides), ωB97M-V is off by a mean of 0.22 eV (2.9%), which passes the limit of 5% that was set beforehand, as do its trends. It had no case like this one, so this counts as unchecked.", "On 36 measured adiabatic electron affinities of transition metals' compounds (mostly oxides and carbonyls, with only two halides), ωB97M-V is off by a mean of 0.20 eV (9.8%), which passes the limit of 12% that was set beforehand, as do its trends. It had no case like this one, so this counts as unchecked.", "On 14 measured vertical detachment energies (two thirds of them of metal halides' closed-shell anions), ωB97M-V is off by a mean of 0.13 eV (2.7%), but that is too few to judge. It gave no value for 1 more. Its mean signed error is -2.0%, and its largest is 0.22 eV. Its differences between related molecules are 17% off, and 5 of the 5 that are clearly not zero have the right sign. The other methods' mean errors are PBE0-D3(BJ) 11.1% on 14, r²SCAN-D4 15.0% on 14, B2GP-PLYP-D3(BJ) 5.4% on 14, CCSD(T) 1.2% on 14.", "On 16 measured thresholds of dissociative ionisation (of halomethanes, three hydrides and three carbonyls), ωB97M-V is off by a mean of 0.25 eV (2.1%), which passes the limit of 3% that was set beforehand, as do its trends. It had no case like this one, so this counts as unchecked.", "Vertical affinities and the other thresholds have no check of their own."], "check_of_the_search": "120 of these molecules, of up to 25 atoms, were drawn at random and calculated again from other starts, with twice the search. Of 63 main-group ones, 59 kept their ionisation energies and adiabatic affinity within 0.05 eV (about 0.5% of an ionisation energy), and in 1 a value changed by over 0.2 eV or only one search found the ion. Of 57 with a transition metal, 54 kept their ionisation energies and adiabatic affinity within 0.05 eV (about 0.5% of an ionisation energy), and in none a value changed by over 0.2 eV or only one search found the ion.", "check_in_a_second_code": "Psi4 1.11 repeated ωB97M-V's single points for 56 small molecules drawn at random, from its own first guess and with no search for the electronic state. Of 99 adiabatic ionisation energies and affinities, 88 agree within 0.02 eV (about 0.2% of an ionisation energy, or 1% of an affinity), and 9 differ by over 0.1 eV. In 8 of those Psi4's total energies are the higher, as they would be if it stopped in a higher state. The median difference is 0.3 meV. ", "doubts": ["Some of these results are doubtful; see the notes after them."], "ionisation": {"vertical_ionisation_energy": {"eV": {"ωB97M-V": 7.15, "PBE0-D3(BJ)": 7.11, "r²SCAN-D4": 7.1, "B2GP-PLYP-D3(BJ)": 7.36}, "agreement": "They agree on its sign, and span 0.26 eV (4% of ωB97M-V's).", "of_which_eV": {"spin–orbit": -0.18}}, "adiabatic_ionisation_energy": {"eV": {"ωB97M-V": 6.94, "PBE0-D3(BJ)": 6.93, "r²SCAN-D4": 6.89, "B2GP-PLYP-D3(BJ)": 7.19}, "agreement": "They agree on its sign, and span 0.30 eV (4% of ωB97M-V's).", "of_which_eV": {"zero-point": 0.0, "spin–orbit": -0.2}}, "the_ion's_relaxation_from_the_neutral's_structure_in_ωB97M-V_eV": -0.19, "the_orbital_that_is_emptied_in_ωB97M-V": {"percent_on": {"Ir 5d": 85, "Ir 6s": 9}, "rms_radius_Å": 1.2, "without_that_electron_it_is_a": "doublet"}}, "attachment": {"adiabatic_electron_affinity": {"eV": {"ωB97M-V": 0.12, "PBE0-D3(BJ)": 0.24, "r²SCAN-D4": 0.33, "B2GP-PLYP-D3(BJ)": 0.07}, "agreement": "They agree on its sign, and span 0.26 eV (217% of ωB97M-V's).", "of_which_eV": {"zero-point": 0.13, "spin–orbit": 0.02}}, "anion's_vertical_detachment_energy": {"eV": {"ωB97M-V": 0.36, "PBE0-D3(BJ)": 0.47, "r²SCAN-D4": 0.49, "B2GP-PLYP-D3(BJ)": 0.27}, "agreement": "They agree on its sign, and span 0.22 eV (61% of ωB97M-V's).", "of_which_eV": {"spin–orbit": 0.02}}, "the_extra_electron's_orbital_in_the_relaxed_anion_in_ωB97M-V": {"percent_on": {"C 2p": 62, "O 2p": 23, "H 1s": 9, "beyond the free atoms' filled and partly filled shells": 5}, "rms_radius_Å": 2.1, "without_that_electron_it_is_a": "singlet"}, "notes": ["At the neutral's structure, Ir(acac)(C4H6)⁻ isn't bound in these calculations, so no vertical affinity is given."]}, "breaking": {"a_threshold_is": "The least energy that an electron has to bring, for two parts at rest in their lowest forms. An ion can appear later than that, since no barrier or rate of breaking is calculated, and attachment happens only at the molecule's resonances, which aren't calculated either. A negative threshold means that the step gives out energy. To break a bond into neutrals or an ion pair, an electron usually has to excite the molecule first, which can take several eV more than the energy given. Only the breaks that are listed were calculated, and another, such as one within a ligand or the loss of H2 or HX, may need less.", "breaks": [{"parts": [{"species": "Ir(C4H6)", "name": "(butadiene)iridium", "spins": {"Ir(C4H6)": "doublet", "Ir(C4H6)⁺": "singlet", "Ir(C4H6)⁻": "singlet"}, "in_ωB97M-V_eV": {"adiabatic ionisation energy": 6.19, "adiabatic electron affinity": 1.06}}, {"species": "acac", "name": "the neutral radical of the acetylacetonato ligand", "spins": {"acac": "doublet", "acac⁺": "singlet", "acac⁻": "singlet"}, "in_ωB97M-V_eV": {"adiabatic ionisation energy, to acac⁺ (rearranged)": 8.28, "adiabatic electron affinity": 2.71}, "notes": ["acac⁺ has 1 new O–C contact at a bonding distance (1.54 Å).", "In the search's def2-SVP, the lowest form with the neutral's bonds is a triplet 1.3 eV higher, which may not be a minimum."]}], "thresholds": [{"bond dissociation energy at 0 K": "Ir(acac)(C4H6) → Ir(C4H6) + acac", "eV": {"ωB97M-V": 5.19, "PBE0-D3(BJ)": 5.13, "r²SCAN-D4": 5.16, "B2GP-PLYP-D3(BJ)": 5.42}, "agreement": "They agree on its sign, and span 0.29 eV (6% of ωB97M-V's).", "of_which_eV": {"zero-point": -0.17, "spin–orbit": -0.07}}, {"dissociative ionisation": "e⁻ + Ir(acac)(C4H6) → Ir(C4H6)⁺ + acac + 2 e⁻", "eV": {"ωB97M-V": 11.38, "PBE0-D3(BJ)": 11.39, "r²SCAN-D4": 11.57, "B2GP-PLYP-D3(BJ)": 11.59}, "agreement": "They agree on its sign, and span 0.21 eV (2% of ωB97M-V's).", "of_which_eV": {"zero-point": -0.12, "spin–orbit": -0.01}, "dissociation_energy_of_Ir(acac)(C4H6)⁺_into_these_in_ωB97M-V_eV": 4.44}, {"dissociative ionisation": "e⁻ + Ir(acac)(C4H6) → Ir(C4H6) + acac⁺ (rearranged) + 2 e⁻", "eV": {"ωB97M-V": 13.47, "PBE0-D3(BJ)": 13.5, "r²SCAN-D4": 13.58, "B2GP-PLYP-D3(BJ)": 13.73}, "agreement": "They agree on its sign, and span 0.26 eV (2% of ωB97M-V's).", "of_which_eV": {"zero-point": -0.15, "spin–orbit": -0.07}, "dissociation_energy_of_Ir(acac)(C4H6)⁺_into_these_in_ωB97M-V_eV": 6.53}, {"dissociative attachment": "e⁻ + Ir(acac)(C4H6) → Ir(C4H6)⁻ + acac", "eV": {"ωB97M-V": 4.13, "PBE0-D3(BJ)": 4.06, "r²SCAN-D4": 4.09, "B2GP-PLYP-D3(BJ)": 4.23}, "agreement": "They agree on its sign, and span 0.17 eV (4% of ωB97M-V's).", "of_which_eV": {"zero-point": -0.26, "spin–orbit": -0.04}, "dissociation_energy_of_Ir(acac)(C4H6)⁻_into_these_in_ωB97M-V_eV": 4.25}, {"dissociative attachment": "e⁻ + Ir(acac)(C4H6) → Ir(C4H6) + acac⁻", "eV": {"ωB97M-V": 2.48, "PBE0-D3(BJ)": 2.44, "r²SCAN-D4": 2.45, "B2GP-PLYP-D3(BJ)": 2.61}, "agreement": "They agree on its sign, and span 0.17 eV (7% of ωB97M-V's).", "of_which_eV": {"zero-point": -0.16, "spin–orbit": -0.07}, "dissociation_energy_of_Ir(acac)(C4H6)⁻_into_these_in_ωB97M-V_eV": 2.6}, {"ion pair": "e⁻ + Ir(acac)(C4H6) → Ir(C4H6)⁺ + acac⁻ + e⁻", "eV": {"ωB97M-V": 8.67, "PBE0-D3(BJ)": 8.7, "r²SCAN-D4": 8.86, "B2GP-PLYP-D3(BJ)": 8.78}, "agreement": "They agree on its sign, and span 0.19 eV (2% of ωB97M-V's).", "of_which_eV": {"zero-point": -0.11, "spin–orbit": -0.01}}]}, {"parts": [{"species": "Ir(acac)", "name": "(acetylacetonato)iridium", "spins": {"Ir(acac)": "singlet", "Ir(acac)⁺": "doublet", "Ir(acac)⁻": "quartet"}, "in_ωB97M-V_eV": {"adiabatic ionisation energy": 6.74, "adiabatic electron affinity": 0.72}}, {"species": "1,3-C4H6", "name": "1,3-butadiene", "spins": {"1,3-C4H6": "singlet", "1,3-C4H6⁺": "doublet"}, "in_ωB97M-V_eV": {"adiabatic ionisation energy": 8.76}, "notes": ["No form of 1,3-C4H6⁻ was found that holds its electron and lies less than 1 eV above 1,3-C4H6, in ωB97X-D3(BJ) and without zero-point energy."]}], "thresholds": [{"bond dissociation energy at 0 K": "Ir(acac)(C4H6) → Ir(acac) + 1,3-C4H6", "eV": {"ωB97M-V": 4.1, "PBE0-D3(BJ)": 4.24, "r²SCAN-D4": 4.24, "B2GP-PLYP-D3(BJ)": 4.41}, "agreement": "They agree on its sign, and span 0.31 eV (8% of ωB97M-V's).", "of_which_eV": {"zero-point": -0.11, "spin–orbit": -0.15}}, {"dissociative ionisation": "e⁻ + Ir(acac)(C4H6) → Ir(acac)⁺ + 1,3-C4H6 + 2 e⁻", "eV": {"ωB97M-V": 10.84, "PBE0-D3(BJ)": 11.02, "r²SCAN-D4": 11.1, "B2GP-PLYP-D3(BJ)": 11.36}, "agreement": "They agree on its sign, and span 0.52 eV (5% of ωB97M-V's).", "of_which_eV": {"zero-point": -0.11, "spin–orbit": -0.34}, "dissociation_energy_of_Ir(acac)(C4H6)⁺_into_these_in_ωB97M-V_eV": 3.9}, {"dissociative ionisation": "e⁻ + Ir(acac)(C4H6) → Ir(acac) + 1,3-C4H6⁺ + 2 e⁻", "eV": {"ωB97M-V": 12.85, "PBE0-D3(BJ)": 12.92, "r²SCAN-D4": 12.86, "B2GP-PLYP-D3(BJ)": 13.22}, "agreement": "They agree on its sign, and span 0.37 eV (3% of ωB97M-V's).", "of_which_eV": {"zero-point": -0.13, "spin–orbit": -0.15}, "dissociation_energy_of_Ir(acac)(C4H6)⁺_into_these_in_ωB97M-V_eV": 5.91}, {"dissociative attachment": "e⁻ + Ir(acac)(C4H6) → Ir(acac)⁻ + 1,3-C4H6", "eV": {"ωB97M-V": 3.37, "PBE0-D3(BJ)": 3.58, "r²SCAN-D4": 3.51, "B2GP-PLYP-D3(BJ)": 3.78}, "agreement": "They agree on its sign, and span 0.41 eV (12% of ωB97M-V's).", "of_which_eV": {"zero-point": -0.2, "spin–orbit": -0.22}, "dissociation_energy_of_Ir(acac)(C4H6)⁻_into_these_in_ωB97M-V_eV": 3.5}, {"ion pair": "e⁻ + Ir(acac)(C4H6) → Ir(acac)⁻ + 1,3-C4H6⁺ + e⁻", "eV": {"ωB97M-V": 12.13, "PBE0-D3(BJ)": 12.26, "r²SCAN-D4": 12.13, "B2GP-PLYP-D3(BJ)": 12.59}, "agreement": "They agree on its sign, and span 0.46 eV (4% of ωB97M-V's).", "of_which_eV": {"zero-point": -0.22, "spin–orbit": -0.22}}]}], "notes": ["In ωB97M-V the lowest dissociative ionisation here is e⁻ + Ir(acac)(C4H6) → Ir(acac)⁺ + 1,3-C4H6 + 2 e⁻, at 10.84 eV. It's the lowest in the other methods too.", "In ωB97M-V the lowest dissociative attachment here is e⁻ + Ir(acac)(C4H6) → Ir(C4H6) + acac⁻, at 2.48 eV. It's the lowest in the other methods too."]}, "structures": [{"species": "Ir(acac)(C4H6)", "spin": "singlet", "in_ωB97X-D3(BJ)": {"parts": [{"part": "Ir", "count": 1, "Hirshfeld_charge_e": 0.18}, {"part": "acac", "count": 1, "distances_Å": {"Ir–O": [2.047, 2.048]}, "Hirshfeld_charge_e": -0.14}, {"part": "C4H6", "count": 1, "distances_Å": {"Ir–C": [2.072, 2.072, 2.1, 2.1]}, "Hirshfeld_charge_e": -0.03}], "angles_degrees": {"C4H6–Ir–O": [136], "O–Ir–O": [88]}, "zero_point_energy_eV": 5.549, "atoms_Å": "Ir 0.000 0.000 0.000; C -2.601 -0.772 -3.395; C -2.147 -0.174 -2.085; O -1.013 -0.592 -1.678; C -2.969 0.749 -1.420; C -2.687 1.318 -0.168; C -3.693 2.240 0.478; O -1.633 1.119 0.522; H -1.838 -0.573 -4.164; H -3.569 -0.374 -3.726; H -2.674 -1.865 -3.283; H -3.918 1.008 -1.890; H -4.578 2.403 -0.151; H -3.210 3.205 0.691; H -4.004 1.810 1.442; C 0.846 0.140 1.917; C 1.735 0.652 0.927; C 2.052 -0.215 -0.191; C 1.448 -1.507 -0.206; H 0.984 -0.861 2.342; H 0.409 0.866 2.610; H 2.012 1.709 0.874; H 2.561 0.207 -1.063; H 1.477 -2.054 -1.154; H 1.455 -2.148 0.683"}}, {"species": "Ir(acac)(C4H6)⁺", "spin": "doublet", "⟨S²⟩_in_ωB97M-V": 0.75, "starts_relaxed": {"by the learned potential": 30, "by DFT": 3}, "in_ωB97X-D3(BJ)": {"parts": [{"part": "Ir", "count": 1, "Hirshfeld_charge_e": 0.48, "Hirshfeld_spin": 0.94}, {"part": "acac", "count": 1, "distances_Å": {"Ir–O": [2.001, 2.001]}, "Hirshfeld_charge_e": 0.11, "Hirshfeld_spin": 0.05}, {"part": "C4H6", "count": 1, "distances_Å": {"Ir–C": [2.136, 2.137, 2.148, 2.148]}, "Hirshfeld_charge_e": 0.41, "Hirshfeld_spin": 0.01}], "angles_degrees": {"C4H6–Ir–O": [135], "O–Ir–O": [90]}, "zero_point_energy_eV": 5.549, "atoms_Å": "Ir 0.000 0.000 0.000; C -2.562 -0.814 -3.353; C -2.130 -0.201 -2.055; O -0.933 -0.526 -1.691; C -2.985 0.644 -1.340; C -2.671 1.283 -0.135; C -3.656 2.195 0.531; O -1.550 1.164 0.497; H -1.843 -0.536 -4.139; H -3.569 -0.495 -3.646; H -2.536 -1.910 -3.259; H -3.970 0.832 -1.763; H -4.586 2.291 -0.043; H -3.198 3.188 0.660; H -3.883 1.806 1.536; C 0.844 0.139 1.970; C 1.793 0.558 1.019; C 2.112 -0.309 -0.104; C 1.466 -1.553 -0.224; H 0.804 -0.896 2.329; H 0.432 0.884 2.656; H 2.118 1.602 0.972; H 2.662 0.121 -0.947; H 1.521 -2.078 -1.182; H 1.282 -2.195 0.646"}}, {"species": "Ir(acac)(C4H6)⁻", "spin": "doublet", "⟨S²⟩_in_ωB97M-V": 0.78, "spins_relaxed": ["doublet", "quartet"], "starts_relaxed": {"by the learned potential": 26, "by DFT": 3}, "in_ωB97X-D3(BJ)": {"parts": [{"part": "Ir", "count": 1, "Hirshfeld_charge_e": 0.23, "Hirshfeld_spin": 0.01}, {"part": "acac", "count": 1, "distances_Å": {"Ir–O": [2.018, 2.018]}, "Hirshfeld_charge_e": -0.89, "Hirshfeld_spin": 0.97}, {"part": "C4H6", "count": 1, "distances_Å": {"Ir–C": [2.057, 2.057, 2.1, 2.101]}, "Hirshfeld_charge_e": -0.34, "Hirshfeld_spin": 0.01}], "angles_degrees": {"C4H6–Ir–O": [135], "O–Ir–O": [90]}, "zero_point_energy_eV": 5.42, "atoms_Å": "Ir 0.000 0.000 0.000; C -2.439 -0.618 -3.500; C -2.101 -0.118 -2.120; O -1.016 -0.705 -1.595; C -2.870 0.853 -1.471; C -2.649 1.370 -0.191; C -3.555 2.404 0.423; O -1.641 1.002 0.614; H -1.602 -0.437 -4.203; H -3.341 -0.128 -3.902; H -2.611 -1.712 -3.493; H -3.732 1.248 -2.021; H -4.378 2.680 -0.256; H -2.991 3.323 0.679; H -3.994 2.033 1.369; C 0.931 0.236 1.868; C 1.713 0.802 0.808; C 2.031 -0.066 -0.317; C 1.534 -1.410 -0.264; H 1.199 -0.730 2.316; H 0.473 0.942 2.572; H 1.903 1.878 0.720; H 2.453 0.375 -1.227; H 1.540 -1.973 -1.205; H 1.675 -2.032 0.630"}}], "notes_on_the_results": {"doubts": ["The spin–orbit shift, which is only rough for a transition metal's ions, is 0.34 eV for e⁻ + Ir(acac)(C4H6) → Ir(acac)⁺ + 1,3-C4H6 + 2 e⁻.", "The doublet of Ir(acac)⁻ lies too close to its quartet to be sure of its spin."]}, "run_times": ["ωB97X-D3(BJ) relaxations of a neutral species, with its vibrations, and its single points in four functionals and with spin–orbit coupling, and its ions at that structure, its Hartree–Fock orbitals and its dipole in small fields, in PySCF (25 atoms): 2,224 s on 16 vCPUs (AMD EPYC).", "search over the ions' shapes, conformers and spins, with the learned potential OrbMol-v2, 5 runs (10 to 25 atoms): 49 to 168 s each on 4 vCPUs (AMD EPYC).", "ωB97X-D3(BJ) relaxations of a cation, with its vibrations, and its single points in four functionals and with spin–orbit coupling, in PySCF (25 atoms): 2,305 s on 16 vCPUs (AMD EPYC).", "ωB97X-D3(BJ) relaxations of an anion, with its vibrations, and its single points in four functionals and with spin–orbit coupling, in PySCF (25 atoms): 3,920 s on 16 vCPUs (AMD EPYC).", "ωB97X-D3(BJ) relaxations of a neutral species, with its vibrations, and its single points in four functionals and with spin–orbit coupling, and its ions at that structure, its Hartree–Fock orbitals and its dipole in small fields, in PySCF, 3 runs (11 to 15 atoms): 653 to 1,564 s each on 8 vCPUs (AMD EPYC, Intel Xeon).", "ωB97X-D3(BJ) relaxations of a cation, with its vibrations, and its single points in four functionals and with spin–orbit coupling, in PySCF, 3 runs (11 to 15 atoms): 431 to 1,464 s each on 8 vCPUs (AMD EPYC).", "ωB97X-D3(BJ) relaxations of an anion, with its vibrations, and its single points in four functionals and with spin–orbit coupling, in PySCF, 3 runs (11 to 15 atoms): 517 to 3,616 s each on 8 vCPUs (AMD EPYC, Intel Xeon).", "ωB97X-D3(BJ) relaxations of a neutral species, with its vibrations, and its single points in four functionals and with spin–orbit coupling, and its ions at that structure, its Hartree–Fock orbitals and its dipole in small fields, in PySCF (10 atoms): 207 s on 4 vCPUs (AMD EPYC).", "ωB97X-D3(BJ) relaxations of a cation, with its vibrations, and its single points in four functionals and with spin–orbit coupling, in PySCF (10 atoms): 285 s on 4 vCPUs (AMD EPYC).", "ωB97X-D3(BJ) relaxations of an anion, in PySCF (10 atoms): 63 s on 4 vCPUs (AMD EPYC)."]}